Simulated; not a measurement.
{"formula": "BiInCl6", "space_group": "C2", "property": "band gap", "method": {"name": "HSE06, without phonons or spin–orbit coupling, but for the values that name the coupling", "program": "dft", "known_error": "In our tests on 56 compounds of Tl, Pb or Bi, HSE06 without spin–orbit coupling missed the measured gap by 0.5 eV on average, and was usually too wide."}, "notes": ["HSE06's band edges were sought on its k-mesh, at points where the ground state's bands lie at or near their edges, and where its own levels pointed to a narrower gap. So a place that symmetry doesn't fix is usually taken from those bands, and is only rough.", "The change that spin–orbit coupling makes to the gap is from HSE06 made self-consistent with it.", "In our tests on 16 gaps under 4 eV, HSE06 with the coupling was 0.2 eV narrower than measured on average, and it can be 1 eV narrower in an ionic crystal.", "Coordinates of k are in the reciprocal axes of the conventional cell."], "structure": {"cell": {"a": 6.697, "b": 11.622, "c": 6.297, "beta": 110.55}, "sites": [["Bi", "2a", 0, 0, 0], ["In", "2a", 0, 0.3318, 0], ["Cl", "4c", 0.2299, 0.1769, 0.2536], ["Cl", "4c", 0.2297, 0.3342, 0.7562], ["Cl", "4c", 0.24, 0.4852, 0.2495]], "relaxed_in": "r²SCAN+rVV10", "starting_structure": "a calculated one from the Open Quantum Materials Database"}, "values": {"band_gap_eV": 4.58, "gap_type": "indirect", "valence_top_at": "near k = (0.21, 0.05, 0.26)", "conduction_bottom_at": "Γ", "least_direct_gap_eV": 4.73, "least_direct_gap_at": "near k = (0.05, 0, 0.21)", "band_gap_with_spin_orbit_eV": 3.67, "least_direct_gap_with_spin_orbit_eV": 3.79}, "ground_state": {"method": "r²SCAN+rVV10", "program": "dft", "energy_above_hull_meV_per_atom": 17, "band_gap_eV": 3.91, "band_gap_with_spin_orbit_eV": 3.12, "magnetic_order": "none"}, "run_times": {"this_property": ["HSE06 single point with band energies, 2 runs (8 atoms, 3×3×3 k-mesh): 19 s (bands at 9 k-points) and 21 s (bands at 4 k-points) on 16 vCPUs (Intel Xeon).", "HSE06+SOC single point with band energies (8 atoms, 3×3×3 k-mesh, bands at 4 k-points): 47 s on 16 vCPUs (AMD EPYC).", "Together these used 23 vCPU-minutes."]}}